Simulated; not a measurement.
{"formula": "CaPtTeO6", "space_group": "P312", "property": "dielectric response", "method": {"name": "r²SCAN perturbation theory, at 0 K", "program": "dft", "known_error": "In our tests against measurements, in r²SCAN, electronic permittivities under 5, in transition metals' compounds, were typically 10% off (4 crystals), and static ones under 20 were 4% off (85, mostly measured at room temperature)."}, "notes": ["The indices and the reflectance, at normal incidence, hold well below the gap and above the vibrations, and the polarisability is by Clausius and Mossotti's relation. A single permittivity is a mean over directions, and the single index and the reflectance follow from the mean electronic permittivity. The principal indices are listed lowest first, and the birefringence is their spread.", "Tensors have x along a and y in the plane of a and b, and a Born tensor is that of the atom at its site's listed position, with a row for each direction of the field.", "The listed frequencies are harmonic, at Γ and transverse, with each degenerate set given once. Stability away from Γ wasn't calculated.", "The static permittivity is for a cell that keeps its shape, so it leaves out any part from a piezoelectric strain.", "The values leave out spin–orbit coupling.", "The remaining notes are on the crystal's structure and ground state.", "In our tests on compounds of Rh, Ir, Pd, Pt or Au with oxygen or a halogen, the gap in r²SCAN was typically 30 to 50% narrower than HSE06's, which may itself be too wide."], "structure": {"cell": {"a": 5.204, "c": 5.017}, "sites": [["Ca", "1a", 0, 0, 0], ["Pt", "1d", "1/3", "2/3", 0.5], ["Te", "1f", "2/3", "1/3", 0.5], ["O", "6l", 0.3677, 0.0099, 0.7133]], "relaxed_in": "r²SCAN", "starting_structure": "a calculated one, made by putting other elements into a structure from the Materials Project or the Crystallography Open Database and relaxing it with the learned potential PET-OMat"}, "values": {"static_permittivity": 8.95, "electronic_permittivity": 4.25, "ionic_permittivity": 4.7, "refractive_index": 2.06, "principal_refractive_indices": [1.777, 2.189, 2.189], "birefringence": 0.411, "reflectance_below_the_gap": 0.12, "electronic_polarisability_Å3_per_formula_unit": 14.6, "static_permittivity_tensor": [[9.94, 0, 0], [0, 9.94, 0], [0, 0, 6.96]], "electronic_permittivity_tensor": [[4.79, 0, 0], [0, 4.79, 0], [0, 0, 3.16]], "born_charges_e": [{"site": "Ca", "mean": 2.78, "tensor": [[2.54, 0, 0], [0, 2.54, 0], [0, 0, 3.26]]}, {"site": "Pt", "mean": 2.55, "tensor": [[3.13, 0, 0], [0, 3.13, 0], [0, 0, 1.4]]}, {"site": "Te", "mean": 4.72, "tensor": [[5.76, 0, 0], [0, 5.76, 0], [0, 0, 2.64]]}, {"site": "O", "mean": -1.68, "tensor": [[-1.4, 0.54, 0.49], [0.05, -2.41, -0.17], [0.51, -0.11, -1.22]]}], "infrared_active_frequencies_cm-1": [164, 195, 202, 243, 278, 301, 330, 512, 552, 587, 598, 614, 668], "permittivity_that_each_adds": [0.5, 1.21, 0.35, 0.05, 0.16, 0.1, 0.37, 1.5, 0.0, 0.14, 0.01, 0.26, 0.05], "other_optical_frequencies_cm-1": [349, 596, 678], "highest_polar_longitudinal_frequency_cm-1": 692}, "ground_state": {"method": "r²SCAN", "program": "dft", "energy_above_hull_meV_per_atom": 0, "magnetic_order": "none"}, "notes_on_the_results": {"notes": ["Of the 4.70 that the ions add to the mean permittivity, 1.50 comes from the vibration at 512 cm⁻¹ (kinetic energy 89% O), 1.21 from that at 195 cm⁻¹ (90% Ca) and 0.50 from that at 164 cm⁻¹ (37% Pt, 34% Te and 20% Ca). The polar vibrations' mean frequency, weighted by what each adds and taken over inverse squares, is 253 cm⁻¹.", "The lowest optical vibration's kinetic energy is 37% Pt, 34% Te and 20% Ca, and the highest one's 100% O."]}, "run_times": {"this_property": ["r²SCAN DFPT Γ-point phonons, permittivity and Born charges with their ground state (9 atoms, 150 k-points, further k-points of its own for the field's response): 20 s on 16 vCPUs (AMD EPYC)."]}}